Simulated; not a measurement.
{"formula": "Sc7Ru2Te2", "space_group": "Imm2", "property": "plasma frequency and Fermi velocity", "method": {"name": "r²SCAN", "program": "The DFT code and BoltzTraP2 26.3.1", "known_error": "In our tests on 28 metals, its plasma frequencies missed the measured ones by 13% in the median and were mostly too high, most of all in the magnets Fe and FeSn, at 1.7 and 2.6 times the measured."}, "notes": ["BoltzTraP2 interpolated the bands from 1006 irreducible k-points. The sums over the Fermi surface are at 300 K, without spin–orbit coupling. The plasma frequency is Drude's, unscreened. All electrons are taken to have one mean free path λ, which isn't calculated. Correlations that make electrons heavier are left out.", "These are the figures of the magnetic order that is given, and can change much with that order.", "The remaining notes are on the crystal's structure and ground state.", "r²SCAN can give a metal moments that are too large, or that the real one lacks, and can choose the wrong order."], "caution": "The crystal's structure or ground state is in some doubt; see the notes after the results.", "structure": {"cell": {"a": 3.769, "b": 14.821, "c": 8.661}, "sites": [["Sc", "2a", 0, 0, 0], ["Sc", "4d", 0, 0.1358, 0.4121], ["Sc", "4d", 0, 0.3165, 0.6272], ["Sc", "4d", 0, 0.3469, 0.2557], ["Ru", "4d", 0, 0.2372, 0.9377], ["Te", "2a", 0, 0, 0.6635], ["Te", "2b", 0, 0.5, 0.7612]], "relaxed_in": "r²SCAN", "starting_structure": "a calculated one, made by putting other elements into a structure from the Materials Project or the Crystallography Open Database and relaxing it with the learned potential PET-OMat"}, "values": {"plasma_frequency_eV": 1.22, "rms_fermi_velocity_1e5_m_per_s": 1.53, "resistivity_times_mean_free_path_1e-16_ohm_m2": 57.7, "lowest_plasma_frequency_eV": 0.85, "highest_plasma_frequency_eV": 1.4, "resistivity_times_mean_free_path_along_best_axis_1e-16_ohm_m2": 41.8, "resistivity_times_mean_free_path_along_worst_axis_1e-16_ohm_m2": 108}, "ground_state": {"method": "r²SCAN", "program": "dft", "energy_above_hull_meV_per_atom": 21, "magnetic_order": "antiferromagnetic", "kind_of_order_is_decided_in_this_method": false}, "notes_on_the_results": {"notes": ["The plasma frequency is 1.40 eV along a, 1.33 along c and 0.85 along b, with a root mean square of 1.22. On their own k-mesh, these sums have 0.53 states per eV and atom at the Fermi level.", "The resistivity times λ is 41.8 × 10⁻¹⁶ Ω m² along a, 53.0 along c and 108 along b, with a harmonic mean of 57.7.", "The remaining notes are on the crystal's structure and ground state.", "The magnetic order is undecided, since the lowest states are too close to rank with confidence."]}, "run_times": {"this_property": ["r²SCAN single point with band energies, 9 runs (22 atoms, 270 k-points, spin-polarised): from 3.2 min (bands at 132 k-points) to 7.3 min (bands at 320 k-points) on 16 vCPUs (AMD EPYC), summing to 47 min.", "BoltzTraP2, band interpolation and Boltzmann transport, 4 runs (22 atoms): from 3 s (30 bands, 64 irreducible k-points) to 10 s (32 bands, 1,006 irreducible k-points) on 4 vCPUs (AMD EPYC), summing to 21 s.", "Together these used 12 vCPU-hours."]}}